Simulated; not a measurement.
{"formula": "AgPdSe4", "space_group": "P2/c", "property": "relaxed structure and formation energy", "method": {"name": "r²SCAN", "program": "dft", "known_error": "On compounds other than oxides and halides in our tests, it missed measured formation enthalpies by 0.06 eV per atom and volumes by 1.6% on average. Its competing phases and elements may have used any of our builds. Put on one zero, their energies agreed within 0.13 meV per atom in nine of ten, but about one magnetic run in fifty ended in another state."}, "notes": ["A learned potential took the relaxation's first steps, and DFT finished it. No distortion of lower symmetry was looked for, except any that an order of spins or orbitals brings, so the crystal may be unstable against one.", "The hull is built from a list of measured and predicted phases of these elements, in the same method. Most of those were relaxed by a learned potential and then loosely by DFT, which in a few left the potential's cell as it was.", "In our tests the cohesive energies of 22 transition metals missed by 0.4 eV per atom on average, and a compound carries its elements' errors in proportion.", "The states at the Fermi level are averaged over about 0.1 eV.", "A label such as Se1 counts that element's sites, in the structure's order.", "The formation energy is relative to fcc Ag, fcc Pd (ferromagnetic in r²SCAN, unlike the real metal; the moments lower that metal by about 10 meV per Pd atom) and trigonal Se.", "Our list of phases has no other structure of this formula, so none was compared."], "values": {"formation_energy_eV_per_atom": -0.152, "energy_above_hull_meV_per_atom": 55, "cohesive_energy_eV_per_atom": 3.0, "band_gap_eV": 0.0, "states_at_fermi_level_per_eV_per_atom": 0.69, "unenhanced_sommerfeld_coefficient_mJ_per_K2_per_mol_of_atoms": 1.64, "density_g_per_cm3": 6.51, "volume_Å3_per_atom": 22.55, "magnetic_order": "none", "dimensions_of_bonding": 3, "is_polar": false, "nearest_neighbours_Å": {"Se–Se": 2.4, "Pd–Se": 2.45, "Ag–Se": 2.61}, "neighbours": {"Ag": "6 Se (2 at 2.61, 2 at 2.77 and 2 at 2.96 Å) [AgSe₆ octahedron, uneven bonds, angles 73 to 107°]", "Pd": "6 Se (2 at 2.45, 2 at 2.46 and 2 at 3.16 Å) [PdSe₄ square, angles 85 to 95°; 2 more Se at 3.79 Å]", "Se1": "1 Se at 2.40 Å, 1 Pd at 2.45 Å (Se–Se–Pd 109°) and 2 Ag at 2.77 and 2.96 Å", "Se2": "1 Se at 2.40 Å, 2 Pd at 2.46 and 3.16 Å and 1 Ag at 2.61 Å"}, "lowest_mixture_of_other_formulas": [{"formula": "AgSe2", "space_group": "Pnnm", "share_of_atoms": 0.5, "formation_energy_eV_per_atom": -0.088, "structure_is_by_analogy": true}, {"formula": "PdSe2", "space_group": "Pbca", "share_of_atoms": 0.5, "formation_energy_eV_per_atom": -0.325, "structure_is_from": "the Materials Project"}], "energy_above_that_mixture_meV_per_atom": 55}, "structure": {"cell": {"a": 8.266, "b": 4.142, "c": 9.212, "beta": 120.95}, "sites": [["Ag", "2e", 0, 0.0462, 0.25], ["Pd", "2b", 0.5, 0.5, 0], ["Se", "4g", 0.2192, 0.4235, 0.7185], ["Se", "4g", 0.305, 0.1147, 0.5471]], "relaxed_in": "r²SCAN", "before_relaxation": {"source": "a calculated one from the Alexandria database", "space_group": "P2/c", "cell": {"a": 8.355, "b": 4.133, "c": 9.237, "beta": 120.98}, "sites": [["Ag", "2e", 0, 0.0379, 0.25], ["Pd", "2b", 0.5, 0.5, 0], ["Se", "4g", 0.2194, 0.4303, 0.7171], ["Se", "4g", 0.3078, 0.1036, 0.5473]]}}, "notes_on_the_results": {"notes": ["Through its 6 Se, Ag shares edges with 2 Ag and 4 Pd. Through its 6 Se, Pd shares edges with 4 Ag and 2 Pd.", "No lower state came from starting with parallel spins."]}, "run_times": {"relaxation_and_ground_state": ["The learned potential PET-MAD, first guess at the structure, which DFT may not use (12 atoms): 15 s on 4 vCPUs (Intel Xeon).", "r²SCAN single point, 2 runs (12 atoms): 26 s (120 k-points, light settings) and 28 s (32 k-points, spin-polarised) on 4 vCPUs (Intel Xeon).", "r²SCAN single point, 3 runs (12 atoms): from 11 s (120 k-points, spin-polarised, light settings) to 14 s (336 k-points) on 16 vCPUs, summing to 37 s.", "r²SCAN relaxation (12 atoms, 144 k-points, 8 steps): 32 s on 16 vCPUs (Intel Xeon).", "r²SCAN single point with band energies (12 atoms, 168 k-points, bands at 261 k-points): 18 s on 16 vCPUs (Intel Xeon).", "Together these used 28 vCPU-minutes."]}}